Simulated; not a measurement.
{"series": "added O, on bare Ge(111), with adatoms and rest atoms (2×2)", "what_changes": "the coverage", "about": "These values are gathered from the members' own records, and the series may have further members that aren't given here. A pair of members is compared in the methods that have both. The methods disagree on it if two put it in opposite orders, each by more than any stated margin, and it's otherwise too close to tell if one is within that margin. Signs are counted likewise. A percentage is null where the mean size is within the margin. Agreement between methods doesn't show that they're right.", "quantities": [{"quantity": "the mean energy of 1/2 O₂(g) → O(surface), in eV", "methods_and_checks": ["r²SCAN+rVV10, on the lowest structures that a search on learned potentials and DFT's relaxations found. A mean or a change counts from the starting surface. RPBE, rev-vdW-DF2 and HSE06 are single points on the r²SCAN+rVV10 structures and lattice, and of those only rev-vdW-DF2 has dispersion. The cell keeps the untreated lattice, so a modified layer can be strained. Energies have no zero-point, thermal or spin–orbit terms, and none is a barrier. Against measurements, r²SCAN+rVV10 overbound atoms on metals by a mean 12% of their bonds (28% for halogens), where RPBE erred by 5%, and its shifts of levels were off by 38%. Both missed our marks. No binding energy was checked on a semiconductor."], "members": [{"member": "0.6 per nm², or 1/12 for each (1×1) cell of the unreconstructed face", "note": "Back bonds broken in the cell: 1. Added atoms that lie beneath a neighbour: 0.", "r²SCAN+rVV10": -2.64, "RPBE": -2.21, "rev-vdW-DF2": -2.54, "HSE06": -2.48}, {"member": "1.8 per nm², or 1/4 for each (1×1) cell of the unreconstructed face", "note": "Back bonds broken in the cell: 7. Added atoms that lie beneath a neighbour: 2. Atoms other than H, N, O, S and halogens that lie over 1.2 Å from the starting places that they best match: 2 Ge (up to 4.1 Å). New bonds among the surface's own atoms: 3 Ge–Ge.", "r²SCAN+rVV10": -2.65, "RPBE": -2.23, "rev-vdW-DF2": -2.55, "HSE06": -2.51}, {"member": "3.6 per nm², or 1/2 for each (1×1) cell of the unreconstructed face", "note": "Back bonds broken in the cell: 9. Added atoms that lie beneath a neighbour: 6. Atoms other than H, N, O, S and halogens that lie over 1.2 Å from the starting places that they best match: 3 Ge (up to 1.3 Å). Its own record lists a doubt.", "r²SCAN+rVV10": -2.76, "RPBE": -2.35, "rev-vdW-DF2": -2.67, "HSE06": -2.64}, {"member": "7.2 per nm², or 1 for each (1×1) cell of the unreconstructed face", "note": "Back bonds broken in the cell: 18. Added atoms that lie beneath a neighbour: 8. Atoms other than H, N, O, S and halogens that lie over 1.2 Å from the starting places that they best match: 4 Ge (up to 6.4 Å; 1 lifted by over 1.5 Å, and at most 2.1).", "r²SCAN+rVV10": -2.73, "RPBE": -2.27, "rev-vdW-DF2": -2.62, "HSE06": -2.57}, {"member": "10.8 per nm², or 3/2 for each (1×1) cell of the unreconstructed face", "note": "Back bonds broken in the cell: 27. Added atoms that lie beneath a neighbour: 10. Atoms other than H, N, O, S and halogens that lie over 1.2 Å from the starting places that they best match: 7 Ge (up to 4.4 Å; 4 lifted by over 1.5 Å, and at most 2.7). New bonds among the surface's own atoms: 2 Ge–Ge.", "r²SCAN+rVV10": -2.75, "RPBE": -2.27, "rev-vdW-DF2": -2.63, "HSE06": -2.58}, {"member": "14.4 per nm², or 2 for each (1×1) cell of the unreconstructed face", "note": "Back bonds broken in the cell: 32. Added atoms that lie beneath a neighbour: 12. Atoms other than H, N, O, S and halogens that lie over 1.2 Å from the starting places that they best match: 8 Ge (up to 6.0 Å; 6 lifted by over 1.5 Å, and at most 3.1). With so many moved, another matching of the atoms could give far fewer broken and new bonds. New bonds among the surface's own atoms: 2 Ge–Ge.", "r²SCAN+rVV10": -2.73, "RPBE": -2.23, "rev-vdW-DF2": -2.59, "HSE06": -2.56}, {"member": "21.7 per nm², or 3 for each (1×1) cell of the unreconstructed face", "note": "Back bonds broken in the cell: 49. Added atoms that lie beneath a neighbour: 23. Atoms other than H, N, O, S and halogens that lie over 1.2 Å from the starting places that they best match: 16 Ge (up to 3.8 Å; 12 lifted by over 1.5 Å, and at most 3.5). With so many moved, another matching of the atoms could give far fewer broken and new bonds. New bonds among the surface's own atoms: 3 Ge–Ge.", "r²SCAN+rVV10": -2.72, "RPBE": -2.23, "rev-vdW-DF2": -2.58, "HSE06": -2.55}], "agreement": {"margin": 0.03, "all methods": {"on_each_member's_sign": {"agree": 7, "disagree": 0}, "on_each_pair's_order": {"agree": 7, "disagree": 0, "too_close_to_tell": 14}}, "RPBE against r²SCAN+rVV10": {"on_each_member's_sign": {"agree": 7, "disagree": 0}, "on_each_pair's_order": {"agree": 7, "disagree": 0, "too_close_to_tell": 14}, "mean_difference": 0.456, "mean_absolute_difference_as_percent_of_the_mean_size": 16.8, "mean_absolute_difference_in_changes_between_members_as_percent_of_their_mean_size": 80.7}, "rev-vdW-DF2 against r²SCAN+rVV10": {"on_each_member's_sign": {"agree": 7, "disagree": 0}, "on_each_pair's_order": {"agree": 10, "disagree": 0, "too_close_to_tell": 11}, "mean_difference": 0.114, "mean_absolute_difference_as_percent_of_the_mean_size": 4.2, "mean_absolute_difference_in_changes_between_members_as_percent_of_their_mean_size": 43.9}, "HSE06 against r²SCAN+rVV10": {"on_each_member's_sign": {"agree": 7, "disagree": 0}, "on_each_pair's_order": {"agree": 11, "disagree": 0, "too_close_to_tell": 10}, "mean_difference": 0.156, "mean_absolute_difference_as_percent_of_the_mean_size": 5.7, "mean_absolute_difference_in_changes_between_members_as_percent_of_their_mean_size": 38.6}}}, {"quantity": "the rise of the vacuum level over the slab's inside, in eV", "methods_and_checks": ["r²SCAN+rVV10, on the lowest structures that a search on learned potentials and DFT's relaxations found. A mean or a change counts from the starting surface. RPBE, rev-vdW-DF2 and HSE06 are single points on the r²SCAN+rVV10 structures and lattice, and of those only rev-vdW-DF2 has dispersion. The cell keeps the untreated lattice, so a modified layer can be strained. Energies have no zero-point, thermal or spin–orbit terms, and none is a barrier. Against measurements, r²SCAN+rVV10 overbound atoms on metals by a mean 12% of their bonds (28% for halogens), where RPBE erred by 5%, and its shifts of levels were off by 38%. Both missed our marks. No binding energy was checked on a semiconductor. A rebuilt layer's shift of levels depends on the structure that its search ended in, which all the methods share. In 76 such layers a second search moved it by a mean 22% (0.24 eV) in r²SCAN+rVV10, and by up to 2 eV, with a change of sign. It moved 78 plain overlayers' shifts by a mean 4%, and seven of those by 0.05 to 0.5 eV."], "members": [{"member": "0.6 per nm², or 1/12 for each (1×1) cell of the unreconstructed face", "r²SCAN+rVV10": 0.05, "RPBE": 0.05, "rev-vdW-DF2": 0.06, "HSE06": 0.05}, {"member": "1.8 per nm², or 1/4 for each (1×1) cell of the unreconstructed face", "r²SCAN+rVV10": 0.23, "RPBE": 0.23, "rev-vdW-DF2": 0.24, "HSE06": 0.25}, {"member": "3.6 per nm², or 1/2 for each (1×1) cell of the unreconstructed face", "note": "Its own record lists a doubt.", "r²SCAN+rVV10": 0.49, "RPBE": 0.47, "rev-vdW-DF2": 0.45, "HSE06": 0.51}, {"member": "7.2 per nm², or 1 for each (1×1) cell of the unreconstructed face", "r²SCAN+rVV10": 0.29, "RPBE": 0.27, "rev-vdW-DF2": 0.26, "HSE06": 0.37}, {"member": "10.8 per nm², or 3/2 for each (1×1) cell of the unreconstructed face", "r²SCAN+rVV10": 0.59, "RPBE": 0.57, "rev-vdW-DF2": 0.58, "HSE06": 0.68}, {"member": "14.4 per nm², or 2 for each (1×1) cell of the unreconstructed face", "r²SCAN+rVV10": 0.59, "RPBE": 0.56, "rev-vdW-DF2": 0.57, "HSE06": 0.71}, {"member": "21.7 per nm², or 3 for each (1×1) cell of the unreconstructed face", "r²SCAN+rVV10": -0.06, "RPBE": -0.06, "rev-vdW-DF2": -0.04, "HSE06": 0.01}], "agreement": {"margin": 0.03, "all methods": {"on_each_member's_sign": {"agree": 6, "disagree": 0, "too_close_to_tell": 1}, "on_each_pair's_order": {"agree": 19, "disagree": 0, "too_close_to_tell": 2}}, "RPBE against r²SCAN+rVV10": {"on_each_member's_sign": {"agree": 7, "disagree": 0}, "on_each_pair's_order": {"agree": 20, "disagree": 0, "too_close_to_tell": 1}, "mean_difference": -0.0129, "mean_absolute_difference_as_percent_of_the_mean_size": 3.9, "mean_absolute_difference_in_changes_between_members_as_percent_of_their_mean_size": 4.6}, "rev-vdW-DF2 against r²SCAN+rVV10": {"on_each_member's_sign": {"agree": 7, "disagree": 0}, "on_each_pair's_order": {"agree": 19, "disagree": 0, "too_close_to_tell": 2}, "mean_difference": -0.00857, "mean_absolute_difference_as_percent_of_the_mean_size": 6.1, "mean_absolute_difference_in_changes_between_members_as_percent_of_their_mean_size": 8.8}, "HSE06 against r²SCAN+rVV10": {"on_each_member's_sign": {"agree": 6, "disagree": 0, "too_close_to_tell": 1}, "on_each_pair's_order": {"agree": 20, "disagree": 0, "too_close_to_tell": 1}, "mean_difference": 0.0571, "mean_absolute_difference_as_percent_of_the_mean_size": 17.4, "mean_absolute_difference_in_changes_between_members_as_percent_of_their_mean_size": 17.0}}}, {"quantity": "the energy to take off Ge(g), in eV", "methods_and_checks": ["r²SCAN+rVV10. Each value is one local removal from the lowest structure that a search found, with ligands from within 5 Å. What stays behind was only relaxed, so a value is an upper bound, and can jump by several eV between members with the atom that was within reach and how well its hole heals. All the methods share those structures, so their agreement doesn't make such a jump a trend in etching. None has been checked against a measurement. RPBE, rev-vdW-DF2 and HSE06 are single points on the r²SCAN+rVV10 structures and lattice, and of those only rev-vdW-DF2 has dispersion. The cell keeps the untreated lattice, so a modified layer can be strained. Energies have no zero-point, thermal or spin–orbit terms, and none is a barrier."], "members": [{"member": "0.6 per nm², or 1/12 for each (1×1) cell of the unreconstructed face", "note": "Bonds cut: 3 Ge–Ge and 1 Ge–O. Its own record lists a doubt.", "r²SCAN+rVV10": 5.71, "RPBE": 4.77, "rev-vdW-DF2": 5.36, "HSE06": 5.43}, {"member": "1.8 per nm², or 1/4 for each (1×1) cell of the unreconstructed face", "note": "Bonds cut: 3 Ge–Ge and 1 Ge–O. Its own record lists a doubt.", "r²SCAN+rVV10": 5.84, "RPBE": 4.9, "rev-vdW-DF2": 5.48, "HSE06": 5.59}, {"member": "3.6 per nm², or 1/2 for each (1×1) cell of the unreconstructed face", "note": "Bonds cut: 3 Ge–Ge and 1 Ge–O. Its own record lists a doubt.", "r²SCAN+rVV10": 5.75, "RPBE": 4.59, "rev-vdW-DF2": 5.04, "HSE06": 5.58}, {"member": "7.2 per nm², or 1 for each (1×1) cell of the unreconstructed face", "note": "Bonds cut: 3 Ge–Ge.", "r²SCAN+rVV10": 4.57, "RPBE": 3.33, "rev-vdW-DF2": 3.96, "HSE06": 4.23}, {"member": "10.8 per nm², or 3/2 for each (1×1) cell of the unreconstructed face", "note": "Bonds cut: 2 Ge–O.", "r²SCAN+rVV10": 4.21, "RPBE": 3.53, "rev-vdW-DF2": 4.25, "HSE06": 3.81}, {"member": "14.4 per nm², or 2 for each (1×1) cell of the unreconstructed face", "note": "Bonds cut: 2 Ge–O.", "r²SCAN+rVV10": 4.11, "RPBE": 3.73, "rev-vdW-DF2": 4.26, "HSE06": 3.82}, {"member": "21.7 per nm², or 3 for each (1×1) cell of the unreconstructed face", "note": "Bonds cut: 3 Ge–O.", "r²SCAN+rVV10": 4.59, "RPBE": 3.86, "rev-vdW-DF2": 4.38, "HSE06": 4.37}], "agreement": {"margin": 0.03, "all methods": {"on_each_member's_sign": {"agree": 7, "disagree": 0}, "on_each_pair's_order": {"agree": 15, "disagree": 4, "too_close_to_tell": 2}}, "RPBE against r²SCAN+rVV10": {"on_each_member's_sign": {"agree": 7, "disagree": 0}, "on_each_pair's_order": {"agree": 16, "disagree": 4, "too_close_to_tell": 1}, "mean_difference": -0.867, "mean_absolute_difference_as_percent_of_the_mean_size": 17.5, "mean_absolute_difference_in_changes_between_members_as_percent_of_their_mean_size": 39.9}, "rev-vdW-DF2 against r²SCAN+rVV10": {"on_each_member's_sign": {"agree": 7, "disagree": 0}, "on_each_pair's_order": {"agree": 16, "disagree": 3, "too_close_to_tell": 2}, "mean_difference": -0.293, "mean_absolute_difference_as_percent_of_the_mean_size": 7.0, "mean_absolute_difference_in_changes_between_members_as_percent_of_their_mean_size": 42.8}, "HSE06 against r²SCAN+rVV10": {"on_each_member's_sign": {"agree": 7, "disagree": 0}, "on_each_pair's_order": {"agree": 18, "disagree": 0, "too_close_to_tell": 3}, "mean_difference": -0.279, "mean_absolute_difference_as_percent_of_the_mean_size": 5.6, "mean_absolute_difference_in_changes_between_members_as_percent_of_their_mean_size": 10.3}}}, {"quantity": "the energy to take off GeO(g), in eV", "methods_and_checks": ["r²SCAN+rVV10. Each value is one local removal from the lowest structure that a search found, with ligands from within 5 Å. What stays behind was only relaxed, so a value is an upper bound, and can jump by several eV between members with the atom that was within reach and how well its hole heals. All the methods share those structures, so their agreement doesn't make such a jump a trend in etching. None has been checked against a measurement. RPBE, rev-vdW-DF2 and HSE06 are single points on the r²SCAN+rVV10 structures and lattice, and of those only rev-vdW-DF2 has dispersion. The cell keeps the untreated lattice, so a modified layer can be strained. Energies have no zero-point, thermal or spin–orbit terms, and none is a barrier."], "members": [{"member": "0.6 per nm², or 1/12 for each (1×1) cell of the unreconstructed face", "note": "Bonds cut: 3 Ge–Ge and 1 Ge–O. It had 1 of its 1 ligand already. Its own record lists a doubt.", "r²SCAN+rVV10": 3.05, "RPBE": 1.97, "rev-vdW-DF2": 2.48, "HSE06": 2.74}, {"member": "1.8 per nm², or 1/4 for each (1×1) cell of the unreconstructed face", "note": "Bonds cut: 3 Ge–Ge and 1 Ge–O. It had 1 of its 1 ligand already. Its own record lists a doubt.", "r²SCAN+rVV10": 3.07, "RPBE": 1.99, "rev-vdW-DF2": 2.49, "HSE06": 2.78}, {"member": "3.6 per nm², or 1/2 for each (1×1) cell of the unreconstructed face", "note": "Bonds cut: 3 Ge–Ge and 2 Ge–O. It had none of its 1 ligand, and took 1 from other atoms. Its own record lists a doubt.", "r²SCAN+rVV10": 4.22, "RPBE": 2.44, "rev-vdW-DF2": 3.19, "HSE06": 3.98}, {"member": "7.2 per nm², or 1 for each (1×1) cell of the unreconstructed face", "note": "Bonds cut: 3 Ge–Ge and 2 Ge–O. It had none of its 1 ligand, and took 1 from other atoms. Its own record lists a doubt.", "r²SCAN+rVV10": 3.74, "RPBE": 2.1, "rev-vdW-DF2": 2.86, "HSE06": 3.42}, {"member": "10.8 per nm², or 3/2 for each (1×1) cell of the unreconstructed face", "note": "Bonds cut: 2 Ge–O. It had 1 of its 1 ligand already.", "r²SCAN+rVV10": 2.87, "RPBE": 1.63, "rev-vdW-DF2": 2.38, "HSE06": 2.43}, {"member": "14.4 per nm², or 2 for each (1×1) cell of the unreconstructed face", "note": "Bonds cut: 2 Ge–O. It had 1 of its 1 ligand already.", "r²SCAN+rVV10": 2.3, "RPBE": 1.43, "rev-vdW-DF2": 1.97, "HSE06": 2.02}, {"member": "21.7 per nm², or 3 for each (1×1) cell of the unreconstructed face", "note": "Bonds cut: 3 Ge–O. It had 1 of its 1 ligand already.", "r²SCAN+rVV10": 2.43, "RPBE": 1.32, "rev-vdW-DF2": 2.16, "HSE06": 2.03}], "agreement": {"margin": 0.03, "all methods": {"on_each_member's_sign": {"agree": 7, "disagree": 0}, "on_each_pair's_order": {"agree": 19, "disagree": 1, "too_close_to_tell": 1}}, "RPBE against r²SCAN+rVV10": {"on_each_member's_sign": {"agree": 7, "disagree": 0}, "on_each_pair's_order": {"agree": 19, "disagree": 1, "too_close_to_tell": 1}, "mean_difference": -1.26, "mean_absolute_difference_as_percent_of_the_mean_size": 40.6, "mean_absolute_difference_in_changes_between_members_as_percent_of_their_mean_size": 46.7}, "rev-vdW-DF2 against r²SCAN+rVV10": {"on_each_member's_sign": {"agree": 7, "disagree": 0}, "on_each_pair's_order": {"agree": 20, "disagree": 0, "too_close_to_tell": 1}, "mean_difference": -0.593, "mean_absolute_difference_as_percent_of_the_mean_size": 19.1, "mean_absolute_difference_in_changes_between_members_as_percent_of_their_mean_size": 40.4}, "HSE06 against r²SCAN+rVV10": {"on_each_member's_sign": {"agree": 7, "disagree": 0}, "on_each_pair's_order": {"agree": 19, "disagree": 0, "too_close_to_tell": 2}, "mean_difference": -0.326, "mean_absolute_difference_as_percent_of_the_mean_size": 10.5, "mean_absolute_difference_in_changes_between_members_as_percent_of_their_mean_size": 10.1}}}]}